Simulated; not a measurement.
{"formula": "Ni3Ge2", "space_group": "Pnma", "property": "optical response and colour of a metal", "method": {"name": "r²SCAN", "program": "dft", "known_error": "In our tests on 21 metals, its reflectance near 633 nm missed the measured one by 4 percentage points in the median, but by 19 to 28 in copper, TiN and AuAl₂, and in an earlier test by 38 in VN."}, "notes": ["The spectrum is that of independent particles, without local fields or spin–orbit coupling. The free electrons' damping isn't calculated, but taken as 0.1 eV. The transitions between bands are smeared by 0.1 eV, and their lifetimes, which would smooth peaks and dips, are left out.", "A reflectance is a flat surface's at normal incidence, and the colour is that of its mirror reflection in daylight. They and ε are means over polarisations. The film is free-standing and has that mean ε, and the sunlight is AM1.5G. The sphere is far smaller than the wavelength, and a value for a range is a mean over photon energy.", "The lowest plasmon is taken as the first energy at which ε₁ rises through zero with an ε₂ under 2, or under 5 if that zero is sharp. The strongest peak of energy loss can lie far higher. Over 8 eV ε₁ often grazes zero, so the plasmon can be many eV wide, and another zero could have counted. Its energy hasn't been tested against measurement."], "caution": "The crystal's structure or ground state is in some doubt; see the notes after the results.", "structure": {"cell": {"a": 6.616, "b": 4.932, "c": 7.658}, "sites": [["Ni", "4c", 0.0902, 0.25, 0.1316], ["Ni", "8d", 0.2472, 0.0004, 0.8796], ["Ge", "4c", 0.4067, 0.25, 0.6368], ["Ge", "4c", 0.4394, 0.25, 0.0941]], "relaxed_in": "r²SCAN", "starting_structure": "a guess, made by putting other elements into another crystal's structure, and relaxing or resizing it with learned potentials"}, "values": {"unscreened_plasma_energy_of_free_electrons_eV": 3.7, "least_unscreened_plasma_energy_over_polarisations_eV": 2.7, "polarisation_of_plasmon_and_onset": "along a", "lowest_plasmon_eV": 18.25, "interband_onset_eV": null, "reflectance_percent": {"450 nm": 42, "550 nm": 51, "633 nm": 58, "650 nm": 59}, "permittivity_at_633_nm": {"ε1": -5.4, "ε2": 15}, "interband_ε2": {"0.5 eV": 107, "0.75 eV": 54, "1 eV": 32, "1.25 eV": 27, "1.5 eV": 26, "2 eV": 14, "3 eV": 9.7, "5 eV": 12}, "plasmonic_quality_−ε1/ε2_at_633_nm": 0.36, "colour_CIELAB": {"L*": 77, "a*": 2, "b*": 10, "C*": 10}, "sunlight_absorbed_by_an_opaque_piece_percent": 40, "daylight_through_a_10_nm_film_percent": 33, "width_of_hyperbolic_range_eV": 0.0, "absorption_of_a_small_sphere_in_water_um2_per_um3": {"400 to 700 nm": 21, "700 to 1350 nm": 4.7}, "mean_interband_ε2_from_800_to_2500_nm": 43}, "ground_state": {"method": "r²SCAN", "program": "dft", "energy_above_hull_meV_per_atom": 0, "magnetic_order": "none"}, "notes_on_the_results": {"notes": ["The free electrons' plasma energy is 3.70 eV (4.8 along a, 3.4 along b and 2.7 along c). The plasmon is given for light polarised along a, where the crystal conducts best. That polarisation's ε₁ first rises through zero at 2.91 eV, but with an ε₂ of 8.9 that is too damped to count as a plasmon. The lowest zero that is sharp, or has little loss, is the plasmon at 18.25 eV.", "Up to 8 eV, the mean ε₂ of the transitions between bands has a local peak of 14 at 4.7 eV. For light polarised along a, the ε₂ of the transitions between bands is already over 1 at 0.3 eV, the lowest energy that is looked at, so no onset is given. A clear window, in which it stays under 1 just above the plasmon, is looked for only where the plasmon lies under 5 eV.", "At 633 nm, by axis, ε is −8.7 + 13i along a, −0.91 + 17i along b and −6.5 + 15i along c. Depending on the polarisation, it reflects 63% along a, 52% along b and 59% along c, a contrast of 12 points by the unrounded values.", "The absorption of a small sphere of it in water has no strong, clear peak between 0.5 and 5 eV, but rises to 42 μm² per μm³ by 5 eV. The sphere's plasmon needs ε₁ near −3.5 and a small ε₂.", "From 2.02 eV to 2.90 eV, ε₁ is negative for one polarisation and positive for another, and that is the widest of several such stretches. But to count as hyperbolic it has to be larger in size than ε₂ in both, and no such range is 0.05 eV wide. Within that stretch it comes nearest at 2.24 eV, where ε is −4.3 + 11i along a, 1.6 + 16i along b and −3.6 + 12i along c.", "The remaining notes are on the crystal's structure and ground state.", "Learned potentials relaxed some other structures of this formula and put them higher, and DFT didn't calculate them, so one may still be lower."]}, "run_times": {"this_property": ["r²SCAN single point with independent-particle optics (20 atoms, 240 k-points, 120-point k-mesh for the optics, 308 bands, k·p interpolation between the k-points): 80 s on 16 vCPUs (AMD EPYC)."]}}